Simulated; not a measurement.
{"formula": "Ba4Au", "space_group": "I4_1/amd", "property": "plasma frequency and Fermi velocity", "method": {"name": "r²SCAN", "program": "The DFT code and BoltzTraP2 26.3.1", "known_error": "In our tests on 28 metals, its plasma frequencies missed the measured ones by 13% in the median and were mostly too high, most of all in the magnets Fe and FeSn, at 1.7 and 2.6 times the measured."}, "notes": ["BoltzTraP2 interpolated the bands from 265 irreducible k-points. The sums over the Fermi surface are at 300 K, without spin–orbit coupling. The plasma frequency is Drude's, unscreened. All electrons are taken to have one mean free path λ, which isn't calculated. Correlations that make electrons heavier are left out.", "These are the figures of the magnetic order that is given, and can change much with that order.", "The remaining notes are on the crystal's structure and ground state.", "r²SCAN can give a metal moments that are too large, or that the real one lacks, and can choose the wrong order."], "caution": "The crystal's structure or ground state is in some doubt; see the notes after the results.", "structure": {"origin_choice": 2, "cell": {"a": 10.43, "c": 9.831}, "sites": [["Ba", "16h", 0, 0.048, 0.2054], ["Au", "4a", 0, 0.75, 0.125]], "relaxed_in": "r²SCAN", "starting_structure": "a calculated one, made by putting other elements into a structure from the Materials Project or the Crystallography Open Database and relaxing it with the learned potential PET-OMat"}, "values": {"plasma_frequency_eV": 1.32, "rms_fermi_velocity_1e5_m_per_s": 1.74, "resistivity_times_mean_free_path_1e-16_ohm_m2": 54.0, "lowest_plasma_frequency_eV": 1.27, "highest_plasma_frequency_eV": 1.42, "resistivity_times_mean_free_path_along_best_axis_1e-16_ohm_m2": 50.4, "resistivity_times_mean_free_path_along_worst_axis_1e-16_ohm_m2": 56.0, "spin_polarisation_of_current_percent": 9}, "ground_state": {"method": "r²SCAN", "program": "dft", "energy_above_hull_meV_per_atom": 19, "magnetic_order": "ferromagnetic"}, "notes_on_the_results": {"notes": ["The plasma frequency is 1.27 eV in the ab plane and 1.42 along c, with a root mean square of 1.32.", "The resistivity times λ is 56.0 × 10⁻¹⁶ Ω m² in the ab plane and 50.4 along c, with a harmonic mean of 54.0.", "The mean plasma frequency is 0.98 eV for the majority spin and 0.90 eV for the minority spin, which add in squares. In these sums the two spins have 0.48 and 0.70 states per eV and atom, with root-mean-square velocities of 2.01 and 1.53 × 10⁵ m/s. With one relaxation time, the current's spin polarisation is 9%, in favour of the majority spin.", "The remaining notes are on the crystal's structure and ground state.", "Another structure of this formula, one from our own calculations in space group I4/mmm, lies 14 meV per atom below the crystal."]}, "run_times": {"this_property": ["r²SCAN single point with band energies, 7 runs (10 atoms, 192 k-points, spin-polarised): from 54 s (bands at 27 k-points) to 3.7 min (bands at 320 k-points) on 16 vCPUs (AMD EPYC), summing to 15 min.", "BoltzTraP2, band interpolation and Boltzmann transport, 4 runs (10 atoms, 17 bands): from 5 s (27 irreducible k-points) to 6 s (265 irreducible k-points) on 4 vCPUs (AMD EPYC), summing to 22 s.", "Together these used 4.1 vCPU-hours."]}}